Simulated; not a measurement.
{"formula": "Ba4LaSn3O12", "space_group": "Im-3m", "property": "plasma frequency and Fermi velocity", "method": {"name": "r²SCAN", "program": "The DFT code and BoltzTraP2 26.3.1", "known_error": "In our tests on 28 metals, its plasma frequencies missed the measured ones by 13% in the median and were mostly too high, most of all in the magnets Fe and FeSn, at 1.7 and 2.6 times the measured."}, "notes": ["BoltzTraP2 interpolated the bands from 35 irreducible k-points. The sums over the Fermi surface are at 300 K, without spin–orbit coupling. The plasma frequency is Drude's, unscreened. All electrons are taken to have one mean free path λ, which isn't calculated. Correlations that make electrons heavier are left out.", "These are the figures of the magnetic order that is given, and can change much with that order.", "The remaining notes are on the crystal's structure and ground state.", "Without a U, r²SCAN can turn an insulating oxide or halide with moments into a metal.", "r²SCAN can give a metal moments that are too large, or that the real one lacks, and can choose the wrong order."], "caution": "The crystal's structure or ground state is in some doubt; see the notes after the results.", "values": {"plasma_frequency_eV": 1.07, "rms_fermi_velocity_1e5_m_per_s": 1.2, "resistivity_times_mean_free_path_1e-16_ohm_m2": 53.1, "spin_polarisation_of_current_percent": -100}, "structure": {"cell": {"a": 8.538}, "sites": [["Ba", "8c", 0.25, 0.25, 0.25], ["La", "2a", 0, 0, 0], ["Sn", "6b", 0, 0.5, 0.5], ["O", "12d", 0.25, 0, 0.5], ["O", "12e", 0.2692, 0, 0]], "relaxed_in": "r²SCAN", "starting_structure": "a calculated one from the Alexandria database"}, "ground_state": {"method": "r²SCAN", "program": "dft", "energy_above_hull_meV_per_atom": 74, "magnetic_order": "ferromagnetic", "kind_of_order_is_decided_in_this_method": false}, "notes_on_the_results": {"notes": ["The mean plasma frequency is 0.04 eV for the majority spin and 1.07 eV for the minority spin, which add in squares. In these sums the two spins have 0.00 and 0.47 states per eV and atom. With one relaxation time, the current's spin polarisation is 100%, in favour of the minority spin.", "The remaining notes are on the crystal's structure and ground state.", "The magnetic order is undecided, since a rougher run with opposed spins, which are slight within the atomic spheres, ended near or below parallel spins and wasn't followed up.", "The ground state's Fermi level lies about 0.1 eV below a gap of about 3.7 eV, with 1 hole between them for every 20 atoms. A functional without exact exchange, or a high symmetry, can spread out a carrier that the real crystal traps."]}, "run_times": {"this_property": ["r²SCAN single point with band energies, 3 runs (20 atoms, 7×7×7 k-mesh, spin-polarised): from 21 s (bands at 35 k-points) to 75 s (bands at 320 k-points) on 16 vCPUs, summing to 2.0 min.", "BoltzTraP2, band interpolation and Boltzmann transport, 2 runs (20 atoms): 4 s (15 bands, 35 irreducible k-points) and 5 s (14 bands, 20 irreducible k-points) on 4 vCPUs (AMD EPYC).", "Together these used 32 vCPU-minutes."]}}